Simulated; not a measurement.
{"series": "Reductive elimination of H–Ph from MHPh, in the gas", "what_changes": "the central atom, M", "about": "These values are gathered from the members' own records, and the series may have further members that aren't given here. A pair of members is compared in the methods that have both. The methods disagree on it if two put it in opposite orders, each by more than any stated margin, and it's otherwise too close to tell if one is within that margin. Signs are counted likewise. A percentage is null where the mean size is within the margin. Agreement between methods doesn't show that they're right.", "quantities": [{"quantity": "the reaction's enthalpy at 298 K, in kJ/mol", "methods_and_checks": ["Single points, in Gaussian bases, on PBE0-D3(BJ) structures, with shared vibrational and spin–orbit terms. CCSD(T) is in a triple-zeta basis, with MP2's correction to quadruple zeta. A member may never have been made. The check that follows covers only the members that are marked as within it. On 16 measured enthalpies of reductive elimination (of H2, CH4, SiH4 or a halogen, mostly from groups 13 and 14), ωB97M-V is off by a mean of 11 kJ/mol (3.7%), and passes the marks that were set beforehand."], "members": [{"member": "ZnHPh", "note": "In ωB97M-V, the saddle is a mixture of spins (⟨S²⟩ is 0.77, against 0.00 for a pure singlet), and its energy isn't corrected for that. Its own record has more doubts.", "ωB97M-V": -35.1, "PBE0-D3(BJ)": -33.6, "r²SCAN-D4": -17.8, "ωB97M(2)": -28.9, "CCSD(T)": -20.9}, {"member": "SeHPh", "note": "The DFT code warned of the saddle in ωB97M-V (changed spin), so that method's value is less sure. Its own record has more doubts.", "ωB97M-V": 147.2, "PBE0-D3(BJ)": 163.7, "r²SCAN-D4": 165.6, "ωB97M(2)": 158.7, "CCSD(T)": 153.1}, {"member": "TeHPh", "note": "Te has a degenerate ground state, whose spin–orbit lowering (about 27 kJ/mol to first order) is treated only roughly, and may be missed in part or wholly. Every method shares that error.", "ωB97M-V": 61.2, "PBE0-D3(BJ)": 75.0, "r²SCAN-D4": 69.1, "ωB97M(2)": 73.6, "CCSD(T)": 70.0}], "agreement": {"margin": 4.0, "all methods": {"on_each_member's_sign": {"agree": 3, "disagree": 0}, "on_each_pair's_order": {"agree": 3, "disagree": 0}}, "PBE0-D3(BJ) against ωB97M-V": {"on_each_member's_sign": {"agree": 3, "disagree": 0}, "on_each_pair's_order": {"agree": 3, "disagree": 0}, "mean_difference": 10.6, "mean_absolute_difference_as_percent_of_the_mean_size": 13.1, "mean_absolute_difference_in_changes_between_members_as_percent_of_their_mean_size": 8.2}, "r²SCAN-D4 against ωB97M-V": {"on_each_member's_sign": {"agree": 3, "disagree": 0}, "on_each_pair's_order": {"agree": 3, "disagree": 0}, "mean_difference": 14.5, "mean_absolute_difference_as_percent_of_the_mean_size": 17.9, "mean_absolute_difference_in_changes_between_members_as_percent_of_their_mean_size": 5.8}, "ωB97M(2) against ωB97M-V": {"on_each_member's_sign": {"agree": 3, "disagree": 0}, "on_each_pair's_order": {"agree": 3, "disagree": 0}, "mean_difference": 10.0, "mean_absolute_difference_as_percent_of_the_mean_size": 12.4, "mean_absolute_difference_in_changes_between_members_as_percent_of_their_mean_size": 3.4}, "CCSD(T) against ωB97M-V": {"on_each_member's_sign": {"agree": 3, "disagree": 0}, "on_each_pair's_order": {"agree": 3, "disagree": 0}, "mean_difference": 9.63, "mean_absolute_difference_as_percent_of_the_mean_size": 11.9, "mean_absolute_difference_in_changes_between_members_as_percent_of_their_mean_size": 4.6}}}, {"quantity": "the saddle point's enthalpy over the separate reactants at 298 K, in kJ/mol", "methods_and_checks": ["Single points, in Gaussian bases, on PBE0-D3(BJ) structures, with shared vibrational and spin–orbit terms. CCSD(T) is in a triple-zeta basis, with MP2's correction to quadruple zeta. A member may never have been made. The check that follows covers only the members that are marked as within it. A check on 9 measured activation energies (of β-hydride elimination from alkyls of B, Al and Ga, and of the decay of SiH4, Si2H6 and GeH4) missed its marks, as only 5 gave a saddle in PBE0. With ωB97M-V added for such saddles, 9 of the same cases give one, and ωB97M-V is off by a mean of 10 kJ/mol (6.3%), and most on Si2H6, whose saddle lies under its products. Its changes between like molecules are 83% off, and too few are clear for a verdict."], "members": [{"member": "ZnHPh", "note": "In ωB97M-V, the saddle is a mixture of spins (⟨S²⟩ is 0.77, against 0.00 for a pure singlet), and its energy isn't corrected for that. CCSD(T) is unsure for the saddle, whose T1 diagnostic is 0.057.", "ωB97M-V": 349.4, "PBE0-D3(BJ)": 325.1, "r²SCAN-D4": 308.9, "ωB97M(2)": 352.6, "CCSD(T)": 333.4}, {"member": "SeHPh", "note": "The saddle is a singlet, and leads to products of that spin or to their complex. Reaching the triplet product needs a change of spin, and a saddle in that spin may lie lower. The DFT code warned of the saddle in ωB97M-V (changed spin), so that method's value is less sure. The DFT code warned of the saddle in ωB97M(2) (changed spin), so that method's value is less sure. The DFT code warned of the saddle in r²SCAN-D4 (changed spin), so that method's value is less sure.", "ωB97M-V": 189.9, "PBE0-D3(BJ)": 190.5, "r²SCAN-D4": 188.4, "ωB97M(2)": 193.6, "CCSD(T)": 195.1}, {"member": "TeHPh", "note": "The saddle is a singlet, and leads to products of that spin or to their complex. Reaching the triplet product needs a change of spin, and a saddle in that spin may lie lower. Te has a degenerate ground state, whose spin–orbit lowering (about 27 kJ/mol to first order) is treated only roughly, and may be missed in part or wholly. Every method shares that error.", "ωB97M-V": 136.2, "PBE0-D3(BJ)": 123.5, "r²SCAN-D4": 116.5, "ωB97M(2)": 134.1, "CCSD(T)": 131.5}], "agreement": {"margin": 4.0, "all methods": {"on_each_member's_sign": {"agree": 3, "disagree": 0}, "on_each_pair's_order": {"agree": 3, "disagree": 0}}, "PBE0-D3(BJ) against ωB97M-V": {"on_each_member's_sign": {"agree": 3, "disagree": 0}, "on_each_pair's_order": {"agree": 3, "disagree": 0}, "mean_difference": -12.1, "mean_absolute_difference_as_percent_of_the_mean_size": 5.6, "mean_absolute_difference_in_changes_between_members_as_percent_of_their_mean_size": 11.7}, "r²SCAN-D4 against ωB97M-V": {"on_each_member's_sign": {"agree": 3, "disagree": 0}, "on_each_pair's_order": {"agree": 3, "disagree": 0}, "mean_difference": -20.6, "mean_absolute_difference_as_percent_of_the_mean_size": 9.1, "mean_absolute_difference_in_changes_between_members_as_percent_of_their_mean_size": 18.3}, "ωB97M(2) against ωB97M-V": {"on_each_member's_sign": {"agree": 3, "disagree": 0}, "on_each_pair's_order": {"agree": 3, "disagree": 0}, "mean_difference": 1.6, "mean_absolute_difference_as_percent_of_the_mean_size": 1.3, "mean_absolute_difference_in_changes_between_members_as_percent_of_their_mean_size": 2.7}, "CCSD(T) against ωB97M-V": {"on_each_member's_sign": {"agree": 3, "disagree": 0}, "on_each_pair's_order": {"agree": 3, "disagree": 0}, "mean_difference": -5.17, "mean_absolute_difference_as_percent_of_the_mean_size": 3.8, "mean_absolute_difference_in_changes_between_members_as_percent_of_their_mean_size": 9.9}}}]}